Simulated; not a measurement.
{"formula": "Rh4SiAs3", "space_group": "Pm", "property": "Bader charges", "method": {"name": "r²SCAN, with Bader's analysis of the density", "program": "our DFT code", "known_error": "In our tests on over 100 crystals, our DFT code's and VASP's mean charges of an element differed by 0.01 e in the median, and by about 0.3 e at most, in perchlorates, where our DFT code's match a calculation with all the electrons."}, "notes": ["Sites are numbered by element in the order of the structure's list, and are given only where an element's atoms differ by 0.05 e or more.", "A Bader charge is not an oxidation state: in a salt it's usually smaller, and in an alloy it also counts how the atoms share the space.", "Our own script averages the atoms' charges, and gives any maximum of the density on a bond between two like atoms of a non-metal or metalloid to those atoms.", "Electrons between the atoms, as in an electride, count as an atom's unless the density has a maximum there."], "structure": {"cell": {"a": 5.555, "b": 3.587, "c": 6.076, "beta": 89.97}, "sites": [["Rh", "1a", 0, 0, 0], ["Rh", "1a", 0.495, 0, 0.8869], ["Rh", "1b", 0.0044, 0.5, 0.4019], ["Rh", "1b", 0.4961, 0.5, 0.5043], ["Si", "1a", 0.1951, 0, 0.6115], ["As", "1a", 0.6913, 0, 0.2832], ["As", "1b", 0.3065, 0.5, 0.1109], ["As", "1b", 0.8144, 0.5, 0.7774]], "relaxed_in": "r²SCAN", "starting_structure": "a calculated one from the Open Quantum Materials Database"}, "values": {"mean_charges_e": {"Rh": -0.27, "Si": 0.83, "As": 0.09}, "charges_of_unlike_sites_e": {"Rh1": -0.2, "Rh2": -0.25, "Rh3": -0.41, "Rh4": -0.24}, "mean_basin_volumes_Å3": {"Rh": 15.7, "Si": 11.8, "As": 15.5}}, "ground_state": {"method": "r²SCAN", "program": "our DFT code", "energy_above_hull_meV_per_atom": 30, "magnetic_order": "none"}, "run_times": {"this_property": ["Our DFT code, r²SCAN single point with Bader charges (8 atoms, 672 k-points): 23 s on 16 vCPUs (AMD EPYC)."]}}